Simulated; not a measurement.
{"formula": "MgCuAu4Zn2", "space_group": "R-3m", "property": "optical response and colour of a metal", "method": {"name": "r²SCAN", "program": "dft", "known_error": "In our tests on 21 metals, its reflectance near 633 nm missed the measured one by 4 percentage points in the median, but by 19 to 28 in copper, TiN and AuAl₂, and in an earlier test by 38 in VN."}, "notes": ["The spectrum is that of independent particles, without local fields or spin–orbit coupling. The free electrons' damping isn't calculated, but taken as 0.1 eV. The transitions between bands are smeared by 0.1 eV, and their lifetimes, which would smooth peaks and dips, are left out.", "A reflectance is a flat surface's at normal incidence, and the colour is that of its mirror reflection in daylight. They and ε are means over polarisations. The film is free-standing and has that mean ε, and the sunlight is AM1.5G. The sphere is far smaller than the wavelength, and a value for a range is a mean over photon energy. The dip is the lowest clear local minimum from 390 to 750 nm, and its place is only rough.", "r²SCAN puts the filled d bands of Au too high, so any transitions from them begin too low, in a true metal by some tenths of an eV.", "The lowest plasmon is taken as the first energy at which ε₁ rises through zero with an ε₂ under 2, or under 5 if that zero is sharp."], "values": {"unscreened_plasma_energy_of_free_electrons_eV": 7.93, "least_unscreened_plasma_energy_over_polarisations_eV": 6.87, "polarisation_of_plasmon_and_onset": "across c", "lowest_plasmon_eV": null, "interband_onset_eV": null, "reflectance_percent": {"450 nm": 70, "550 nm": 63, "633 nm": 79, "650 nm": 81}, "permittivity_at_633_nm": {"ε1": -15, "ε2": 8.7}, "dip_in_reflectance": {"wavelength_nm": 520, "reflectance_percent": 60}, "interband_ε2": {"0.5 eV": 81, "0.75 eV": 42, "1 eV": 20, "1.25 eV": 14, "1.5 eV": 12, "2 eV": 7.9, "3 eV": 7.3, "5 eV": 4.3}, "plasmonic_quality_−ε1/ε2_at_633_nm": 1.7, "colour_CIELAB": {"L*": 85, "a*": 11, "b*": -2, "C*": 11}, "sunlight_absorbed_by_an_opaque_piece_percent": 19, "daylight_through_a_10_nm_film_percent": 33, "width_of_hyperbolic_range_eV": 0.0, "absorption_of_a_small_sphere_in_water_um2_per_um3": {"400 to 700 nm": 17, "700 to 1350 nm": 1.6}, "mean_interband_ε2_from_800_to_2500_nm": 29}, "structure": {"cell": {"a": 4.466, "c": 21.815}, "sites": [["Mg", "3a", 0, 0, 0], ["Cu", "3b", 0, 0, 0.5], ["Au", "6c", 0, 0, 0.1277], ["Au", "6c", 0, 0, 0.379], ["Zn", "6c", 0, 0, 0.251]], "relaxed_in": "r²SCAN", "starting_structure": "a calculated one from the Alexandria database"}, "ground_state": {"method": "r²SCAN", "program": "dft", "energy_above_hull_meV_per_atom": 11, "magnetic_order": "none"}, "notes_on_the_results": {"notes": ["The free electrons' plasma energy is 7.93 eV (8.4 across c and 6.9 along c). The plasmon is given for light polarised across c, where the crystal conducts best. That polarisation's ε₁ first rises through zero at 7.36 eV, but with an ε₂ of 2.8 that is too damped to count as a plasmon. With such a loss a zero counts only if its width is under a fifth of its energy, and this one's width is 7.09 eV. That polarisation has no plasmon up to 22 eV.", "Up to 8 eV, the mean ε₂ of the transitions between bands has a local peak of 14 at 2.5 eV. For light polarised across c, the ε₂ of the transitions between bands is already over 1 at 0.3 eV, the lowest energy that is looked at, so no onset is given.", "At 633 nm, depending on the polarisation, it reflects 80% across c and 77% along c, a contrast of 3 points.", "Between 0.5 and 5 eV, a small sphere of it in water absorbs with its most prominent peak at 4.24 eV, where its cross-section for each volume is 108 μm² per μm³ and ε is −2.7 + 4.0i for the polarisation that absorbs most. The sphere's plasmon needs ε₁ near −3.5 and a small ε₂."]}, "run_times": {"this_property": ["r²SCAN single point with independent-particle optics (8 atoms, 500 k-points, 105 bands, k·p interpolation between the k-points): 71 s on 4 vCPUs (AMD EPYC)."]}}